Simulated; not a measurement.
{"formula": "BaSnS2", "space_group": "P2_1/c", "property": "an insulator's quasiparticle gap, as photoemission measures it", "method": {"name": "G₀W₀, starting from the crystal as relaxed in r²SCAN+rVV10", "program": "dft", "settings": {"start": "r²SCAN"}, "as_run": ["G₀W₀ from r²SCAN, by the DFT code, on the structure that r²SCAN+rVV10 relaxed in the DFT code, with the screening's full dependence on frequency and without spin–orbit coupling or phonons."], "by_quantity": ["band gap, least direct gap: G₀W₀ from r²SCAN"], "in_general": "One step of many-body perturbation theory corrects a starting functional's band edges for screened exchange and correlation. Excitons, phonons and spin–orbit coupling, which usually lower absorption edges, are left out. Started from r²SCAN it averaged 0.1 eV above 24 simple solids' measured gaps, and started from HSE06 0.3, scattering by 0.2. From r²SCAN, shallow filled d levels left gaps too narrow, by 1.4 eV in CuCl and 0.5 in ZnO, probably partly because our basis is incomplete. The DFT code calculates the quasiparticle levels. Our own scripts extrapolate them in plane waves and k-points, interpolate the corrections onto the crystal's denser bands, and for heavy atoms may estimate spin–orbit coupling from its effect in r²SCAN."}, "notes": ["G₀W₀ from r²SCAN, by the DFT code, on the structure that r²SCAN+rVV10 relaxed in the DFT code, with the screening's full dependence on frequency and without spin–orbit coupling or phonons."], "caution": "Some of these results are doubtful; see the notes after them.", "structure": {"cell": {"a": 6.102, "b": 12.155, "c": 6.262, "beta": 97.26}, "sites": [["Ba", "4e", 0.063, 0.1188, 0.2594], ["Sn", "4e", 0.4527, 0.6317, 0.6979], ["S", "4e", 0.1311, 0.125, 0.7669], ["S", "4e", 0.4221, 0.6605, 0.1061]], "relaxed_in": "r²SCAN+rVV10", "starting_structure": "a measured one from the Crystallography Open Database"}, "values": {"band_gap_by_G₀W₀_from_r²SCAN_in_eV": 2.8, "least_direct_gap_by_G₀W₀_from_r²SCAN_in_eV": 2.95, "excess_of_the_least_direct_gap_over_the_band_gap_by_G₀W₀_from_r²SCAN_in_eV": 0.14}, "notes_on_the_results": {"notes": ["Band gap by G₀W₀: 2.80 eV, indirect, from a point near k = (0.46, 0, −0.36) to the zone-boundary point k = (0.5, 0, 0). The least direct gap is 2.95 eV, at the zone-boundary point k = (0.5, 0, 0). Here k is in the reciprocal axes of the conventional cell.", "In r²SCAN without rVV10, G₀W₀'s two edge states lie 2.05 eV apart. With bare exact exchange in place of r²SCAN's exchange and correlation they would lie 7.1 eV apart, so screening takes back 4.3 eV. The quasiparticles' weights Z are 0.77 at the top and 0.80 at the bottom.", "Convergence: 16 k-points, with the screening and the empty bands cut off at 100 eV, give an unconverged 2.69 eV. Extrapolating the mesh, from 8 and 16 points, changes that by −0.01 eV. Extrapolating the basis, by runs with harder PAW files and cutoffs of up to 260 eV on a coarser mesh, and by a remainder that is fitted to higher cutoffs in small cells, changes it by +0.12 eV. An edge lies between the mesh's points, where the correction is interpolated. The numerical error is about ±0.06 eV, mostly from the basis.", "Spin–orbit coupling changes r²SCAN's gap by under 0.02 eV."], "on_the_method": {"caveats": ["An edge lies between the mesh's points, where the correction is interpolated. The numerical error is about ±0.06 eV, mostly from the basis."], "uncertainty_of_the_calculation": {"band gap": "0.06 eV"}}}, "run_times": {"this_calculation": ["G₀W₀@r²SCAN quasiparticle energies with their ground state, 3 runs (16 atoms): from 20 s (8 k-points, 1,118 bands, 100 eV screening cutoff) to 2.2 min (16 k-points, 1,118 bands, 100 eV screening cutoff) on 16 vCPUs, summing to 3.0 min.", "G₀W₀@r²SCAN quasiparticle energies with their ground state, 2 runs (16 atoms, 2 k-points): 20 s (1,118 bands, 100 eV screening cutoff) and 34 s (1,214 bands, 105 eV screening cutoff) on 4 vCPUs (AMD EPYC).", "G₀W₀@r²SCAN quasiparticle energies with their ground state (16 atoms, 2 k-points, 4,474 bands, 260 eV screening cutoff): 89 s on 60 vCPUs (AMD EPYC).", "r²SCAN+rVV10 single point with band energies, 2 runs (16 atoms, 20 k-points): 8 s (bands at 2 k-points) and 9 s (bands at 6 k-points) on 4 vCPUs (AMD EPYC).", "r²SCAN single point (16 atoms, 20 k-points): 9 s on 4 vCPUs (AMD EPYC).", "r²SCAN single point (16 atoms, 84 k-points): 9 s on 16 vCPUs (AMD EPYC).", "r²SCAN single point with band energies, 3 runs (16 atoms, 20 k-points): from 9 s (bands at 33 k-points) to 11 s (bands at 64 k-points) on 16 vCPUs (AMD EPYC), summing to 30 s.", "r²SCAN single point with band energies, 2 runs (16 atoms, 20 k-points): 8 s (bands at 2 k-points) and 15 s (bands at 11 k-points) on 4 vCPUs (AMD EPYC).", "r²SCAN+SOC single point with band energies (16 atoms, 20 k-points, with a search for the band edges over many further k-points): 20 s on 16 vCPUs (AMD EPYC).", "Together these used 2.6 vCPU-hours."]}}